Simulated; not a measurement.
{"formula": "PbCuOsO5", "space_group": "C2/c", "property": "Mössbauer parameters", "of": {"nucleus": "189Os"}, "method": {"name": "r²SCAN", "program": "dft", "known_error": "These runs use the DFT code's usual PAW data, as the ground state did."}, "notes": ["The parameters are for atoms at rest. Velocities are for the γ ray of 36.2 keV. They are calculated without the U, on the structure and in the magnetic order that r²SCAN+U gave. The coupling is eQVzz, for the ground level's tabulated quadrupole moment Q of +860 mb (Stone, IAEA, INDC(NDS)-0833, 2021).", "The hyperfine field rests on the calculated magnetic order, leaves out its orbital and dipolar parts, which can be as large, and isn't given as a value. It has hardly been tested at this nucleus, and may be several times off.", "The isomer shift is against a source of ¹⁸⁹Ir, from the density at the nucleus by a straight line that is fitted to the measured shifts of 5 sites. So few sites, none of them in an alloy, make the known error itself unsure, and three of them are complex ions, which we calculated in salts of our own choice. We haven't compared this nucleus's calculated couplings with measured ones.", "Spin–orbit coupling is left out, which can move the gradients at and beside Pb and Os. In our tests it moved some heavy elements' by next to nothing, and Bi's in Bi₂Se₃ by over half.", "The gradients are those of the magnetic state, whose order, uneven filling of the orbitals or slight distortion can give a site a gradient or an asymmetry that the structure's symmetry forbids.", "The gradient at Os depends on how its open d shell is filled, which spin–orbit coupling, left out here, can change. In our tests on four salts of Fe with nearly degenerate d orbitals, the splittings were mostly 1.6 to 3 times too large.", "The remaining notes are on the crystal's structure and ground state.", "r²SCAN+U can choose the wrong magnetic order, or give one to a crystal that really has none."], "caution": "The crystal's structure or ground state is in some doubt; see the notes after the results.", "values": {"sites": {"Os": {"isomer_shift_mm_per_s": -1.01, "quadrupole_coupling_mm_per_s": 13.36, "Vzz_1e21_V_per_m2": 18.8, "asymmetry": 0.67, "Vzz_axis": "at 87° to its shortest bond (to O)", "contact_hyperfine_field_T": null}}}, "structure": {"cell": {"a": 6.944, "b": 9.46, "c": 7.398, "beta": 116.64}, "sites": [["Pb", "4e", 0, 0.3163, 0.25], ["Cu", "4e", 0, 0.6929, 0.25], ["Os", "4a", 0, 0, 0], ["O", "4e", 0, 0.0607, 0.25], ["O", "8f", 0.0918, 0.1922, 0.5864], ["O", "8f", 0.2185, 0.45, 0.9022]], "relaxed_in": "r²SCAN+U (U = 3 eV on Cu)", "starting_structure": "a calculated one from the Alexandria database"}, "ground_state": {"method": "r²SCAN+U", "program": "dft", "energy_above_hull_meV_per_atom": 49, "magnetic_order": "antiferromagnetic", "kind_of_order_is_decided_in_this_method": false}, "notes_on_the_results": {"notes": ["At Os the calculation gives a contact hyperfine field of size 16.3 T.", "By Löwdin's projections in the DFT code, Os's d orbitals hold 5.62 electrons, and dxy + dx²−y² − (dxz + dyz)/2 − dz² is −0.14, with z along the axis of Vzz. These counts move charge from anions to cations, so they compare only between sites with like neighbours, and to about 0.03 electron. A positive imbalance makes Vzz more positive, but uneven p orbitals, which aren't counted, often outweigh it.", "The remaining notes are on the crystal's structure and ground state.", "The crystal comes out as a metal with its U, which suits insulators: a U favours moments, and an order of charges or orbitals that would open a gap can be missed.", "Spin–orbit coupling takes the ground state's density of states at the Fermi level from 0.06 to 0.10 per eV per atom."]}, "run_times": {"this_property": ["r²SCAN single point with electric field gradients (32 atoms, 240 k-points, spin-polarised): 2.6 min on 16 vCPUs (Intel Xeon).", "r²SCAN single point with electric field gradients on a coarser k-mesh as a check (32 atoms, 144 k-points, spin-polarised): 98 s on 16 vCPUs (Intel Xeon).", "r²SCAN single point, 2 runs (32 atoms, spin-polarised): 12 s (24 k-points) and 87 s (224 k-points) on 16 vCPUs.", "r²SCAN single point (32 atoms, 224 k-points, spin-polarised): 2.3 min on 16 vCPUs (Intel Xeon).", "Together these used 2.2 vCPU-hours."]}}